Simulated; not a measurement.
{"formula": "Mn2HfS4", "space_group": "P4_122", "property": "vacancy", "of": {"defect": "Mn vacancy", "site": ["Mn", "4c", 0.2496, 0.2496, 0.375], "charge": 0}, "method": {"name": "r²SCAN supercell, relaxed in a fixed cell", "program": "dft", "known_error": "In 25 pure metals the vacancy's energy was 0.3 eV from the measured one on average and up to 1.1 eV off, and five vacancies other than O's in compounds with a gap were 0.2 to 1.1 eV too low; no alloy or metallic compound was checked, and of magnetic compounds only two oxides, whose O vacancies were 0.3 and 0.9 eV too high."}, "notes": ["It is in a ferrimagnetic supercell of 84 atoms that repeats every 10.5 Å.", "In the compound the chemical potential of Mn is at most its element's, and wherever it is lower, the vacancy costs less by as much.", "This functional tends to spread holes that may really be localised, with a distortion and a deep level, and no starting structure was made to localise a single one.", "Only the neutral defect was calculated, though in a crystal with a gap a charged one may cost less.", "An element's sites are numbered in the order in which the structure lists them.", "The values leave out spin–orbit coupling.", "The remaining notes are on the crystal's structure and ground state.", "r²SCAN can choose the wrong magnetic order, or give one to a crystal that really has none."], "caution": "The crystal's structure or ground state is in some doubt; see the notes after the results.", "structure": {"cell": {"a": 7.448, "c": 10.478}, "sites": [["Mn", "4a", 0, 0.2459, 0], ["Mn", "4c", 0.2496, 0.2496, 0.375], ["Hf", "4b", 0.5, 0.2361, 0], ["S", "8d", 0.0125, 0.2509, 0.7547], ["S", "8d", 0.2551, 0.4858, 0.9926]], "relaxed_in": "r²SCAN", "starting_structure": "a calculated one from the Alexandria database"}, "values": {"formation_energy_with_its_atom_put_in_its_element_eV": 2.74, "the_same_with_no_atom_moved_eV": 3.02, "element_as": "antiferromagnetic δ-Mn (space group Im-3m, lower in r²SCAN than its usual form)", "change_of_net_moment_muB": 3.0}, "ground_state": {"method": "r²SCAN", "program": "dft", "energy_above_hull_meV_per_atom": 20, "magnetic_order": "ferrimagnetic"}, "notes_on_the_results": {"notes": ["Of the sites that DFT relaxed, the cheapest is Mn2. In the unrelaxed cell, electrons or holes crowd the bands, for which our own rough estimate has taken 0.27 eV off. Without such corrections, relaxing gains 0.54 eV.", "Relaxing moves the nearest atoms: 4 S by 0.05 Å outwards on average.", "The crystal's gap in r²SCAN is 0.54 eV, and the vacancy leaves 2.0 holes in the valence band or near it.", "A learned potential (PET-OMat) gave DFT its first guesses, and found no other low minimum by pushing the atoms around this vacancy. 13 further starting structures for DFT had a new bond between two of the vacancy's anions, or one anion moved into the empty site. Those gave no clearly lower form. Also relaxed: Mn1 from its first guess, 0.33 eV higher (its largest move is Hf's 0.12 Å); Mn1 from a starting structure with bonded anions, 1.70 eV higher (its largest move is S's 0.91 Å and its shortest new contact is S–S at 2.12 Å); Mn1 from a starting structure with bonded anions, 2.14 eV higher (its largest move is Mn's 1.64 Å and its shortest new contact is S–S at 2.09 Å); Mn1 from a starting structure with bonded anions, 2.17 eV higher.", "The remaining notes are on the crystal's structure and ground state.", "Without a U, the gap in r²SCAN of a compound with moments on an open d shell can be several times too narrow."]}, "run_times": {"this_property": ["The learned potential PET-OMat, relaxations of a supercell with a vacancy (83 atoms, 2 defect positions): 63 s on 16 vCPUs (AMD EPYC).", "r²SCAN relaxation in a fixed cell, 16 runs (9 k-points, spin-polarised): from 2.6 min (83 atoms, 11 steps) to 26 min (83 atoms, 28 steps) on 16 vCPUs, summing to 2.6 h.", "r²SCAN single point, 16 runs (spin-polarised): from 37 s (83 atoms, 9 k-points) to 7.2 min (83 atoms, 30 k-points) on 16 vCPUs, summing to 36 min.", "r²SCAN single point (28 atoms, 27 k-points, spin-polarised): 1.7 min on 4 vCPUs (Intel Xeon).", "Together these used 52 vCPU-hours.", "Its runs, timed or not, include those on the perfect crystal, but not any shared ones behind its element's energy."]}}